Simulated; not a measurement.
{"formula": "Li2Ba2ThSe5", "space_group": "C2/m", "property": "relaxed structure and formation energy", "method": {"name": "r²SCAN+rVV10", "program": "our DFT code"}, "notes": ["A learned potential took the relaxation's first steps, and DFT finished it. No distortion of lower symmetry was looked for, except any that an order of spins or orbitals brings, so the crystal may be unstable against one.", "The values with spin–orbit coupling rest on a further run, with no atom moved. All the others leave it out. In our tests on ThN and ThTe, the coupling raised the formation energy by 0.01 eV per atom in our DFT code, but by 0.06 and 0.03 in VASP.", "The hull is built from a list of measured and predicted phases of these elements, in the same method. Most of those were relaxed by a learned potential and then loosely by DFT, which in a few left the potential's cell as it was.", "In our tests the cohesive energies of Th to Cm missed by up to 1 eV per atom.", "A label such as Se1 counts that element's sites, in the structure's order.", "The formation energy is relative to bcc Li, bcc Ba, fcc Th and trigonal Se.", "Our list of phases has no other structure of this formula, so none was compared.", "Thorium has no stable isotope, so this crystal is radioactive.", "The gap in r²SCAN+rVV10 is typically 20 to 30% too narrow, by our tests."], "structure": {"cell": {"a": 14.183, "b": 4.375, "c": 10.109, "beta": 117.93}, "sites": [["Li", "4i", 0.4279, 0, 0.6751], ["Ba", "4i", 0.1715, 0, 0.7079], ["Th", "2a", 0, 0, 0], ["Se", "2d", 0, 0.5, 0.5], ["Se", "4i", 0.1588, 0, 0.3083], ["Se", "4i", 0.3886, 0, 0.0655]], "relaxed_in": "r²SCAN+rVV10", "before_relaxation": {"source": "a calculated one, made by putting other elements into a structure from the Materials Project or the Crystallography Open Database and relaxing it with the learned potential PET-OMat", "space_group": "C2/m", "cell": {"a": 14.412, "b": 4.408, "c": 10.232, "beta": 117.99}, "sites": [["Li", "4i", 0.4297, 0, 0.6781], ["Ba", "4i", 0.1726, 0, 0.7076], ["Th", "2a", 0, 0, 0], ["Se", "2d", 0, 0.5, 0.5], ["Se", "4i", 0.1581, 0, 0.3053], ["Se", "4i", 0.3911, 0, 0.0658]]}}, "values": {"formation_energy_eV_per_atom": -2.03, "energy_above_hull_meV_per_atom": 0, "cohesive_energy_eV_per_atom": 4.79, "band_gap_eV": 1.78, "gap_is_direct": false, "least_direct_gap_eV": 2.07, "density_g_per_cm3": 5.49, "volume_Å3_per_atom": 27.71, "magnetic_order": "none", "formation_energy_with_spin_orbit_eV_per_atom": -2.03, "band_gap_with_spin_orbit_eV": 1.72, "least_direct_gap_with_spin_orbit_eV": 2.04, "dimensions_of_bonding": 3, "is_polar": false, "nearest_neighbours_Å": {"Li–Se": 2.42, "Th–Se": 2.87, "Ba–Se": 3.21}, "neighbours": {"Li": "4 Se (1 at 2.42, 2 at 2.55 and 1 at 2.69 Å) [LiSe₄ tetrahedron, uneven bonds, angles 99 to 118°]", "Ba": "8 Se at 3.21 to 3.96 Å and 5 Li (1 at 3.80, 2 at 3.97 and 2 at 4.08 Å) [1 more Se at 4.61 Å]", "Th": "6 Se (2 at 2.87 and 4 at 2.95 Å) [ThSe₆ octahedron, angles 84 to 96°]", "Se1": "2 Li at 2.42 Å (180° apart) and 4 Ba at 3.21 Å", "Se2": "2 Li at 2.55 Å (118° apart), 1 Th at 2.87 Å and 3 Ba (2 at 3.31 and 1 at 3.96 Å)", "Se3": "1 Li at 2.69 Å, 2 Th at 2.95 Å and 3 Ba (1 at 3.48 and 2 at 3.55 Å)"}, "shortest_distances_of_other_pairs_Å": {"Li–Th": 3.67}, "lowest_mixture_of_other_formulas": [{"formula": "BaTh2Se5", "space_group": "P2_1/c", "share_of_atoms": 0.4, "formation_energy_eV_per_atom": -2.195, "structure_is_by_analogy": true}, {"formula": "BaSe", "space_group": "Fm-3m", "share_of_atoms": 0.3, "formation_energy_eV_per_atom": -2.395, "structure_is_from": "the Materials Project"}, {"formula": "Li2Se", "space_group": "Fm-3m", "share_of_atoms": 0.3, "formation_energy_eV_per_atom": -1.42, "structure_is_from": "the Materials Project"}], "energy_above_that_mixture_meV_per_atom": -7}, "notes_on_the_results": {"notes": ["Through its 4 Se, Li shares edges with 5 Ba and 2 Th, and corners with 3 Li (Li–Se–Li 118 to 180°) and 3 Ba. Through its 8 Se, Ba shares faces with 2 Ba, edges with 5 Li, 5 Ba and 3 Th, and corners with 3 Li, 2 Ba and 3 Th. Through its 6 Se, Th shares edges with 4 Li, 6 Ba and 2 Th, and corners with 6 Ba.", "No moments survive from a start with parallel spins.", "The band gap is indirect, from Γ to the zone-boundary point k = (1, 0, 0). The least direct gap lies at the zone-boundary point k = (1, 0, 0). Here k is in the reciprocal axes of the conventional cell."], "on_the_method": {"known_error": "On compounds with a large volume per atom in our tests, it missed measured formation enthalpies by 0.06 eV per atom and volumes by 1.7% on average. Its competing phases and elements may have used any of our builds. Put on one zero, their energies agreed within 0.13 meV per atom in nine of ten, but about one magnetic run in fifty ended in another state."}}, "run_times": {"relaxation_and_ground_state": ["The learned potential PET-MAD, first guess at the structure, which DFT may not use (10 atoms): 17 s on 4 vCPUs (AMD EPYC).", "Our DFT code, r²SCAN+rVV10 single point, 2 runs (10 atoms): 9 s (24 k-points) and 15 s (36 k-points, spin-polarised) on 4 vCPUs (AMD EPYC).", "Our DFT code, r²SCAN+rVV10 single point (10 atoms, 144 k-points): 10 s on 16 vCPUs (AMD EPYC).", "Our DFT code, r²SCAN+rVV10 relaxation (10 atoms, 36 k-points, 6 steps): 9 s on 16 vCPUs (AMD EPYC).", "Our DFT code, r²SCAN+rVV10 single point with band energies (10 atoms, 36 k-points, bands at 86 k-points): 10 s on 16 vCPUs (AMD EPYC).", "Our DFT code, r²SCAN+rVV10 single point with band energies (10 atoms, 36 k-points, bands at 21 k-points): 14 s on 4 vCPUs (AMD EPYC).", "Our DFT code, r²SCAN+rVV10+SOC single point with band energies (10 atoms, 24 k-points, bands at 11 k-points): 14 s on 16 vCPUs (AMD EPYC).", "Together these used 15 vCPU-minutes."]}}